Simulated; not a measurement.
{"formula": "CsIO3", "space_group": "R3m", "property": "formation and cohesive energy", "units": {"formation energy": "eV per atom", "cohesive energy": "eV per atom"}, "notes": ["These energies are for 0 K, without zero-point motion, and without spin–orbit coupling unless their method names it.", "The starting structure is a calculated one from the Open Quantum Materials Database, with 5 atoms in the primitive cell.", "A method without structure_from relaxed the crystal itself. Its time sums all of its runs on this crystal, with any search of magnetic orders. A method with structure_from starts from that ground state, whose runs its time leaves out, and so does one with relaxed_again_from, which then relaxes the crystal by its own method. Runs on elements and free atoms, which many crystals share, are mostly left out too. Machines differ, so like runs' times can differ severalfold. K-points are counted before symmetry."], "calculated": {"the local density approximation": [{"method": "LDA", "program": "our DFT code", "notes": ["Its PAW files were made for PBE, and in tests two programs' LDA formation energies typically differed by 0.01 eV per atom, and by 0.02 in oxides."], "values": {"formation energy": -1.226}, "vCPU_hours": 0.046, "longest_run": "Our DFT code, LDA single point with band energies (5 atoms, 108 k-points, bands at 104 k-points): 12 s on 4 vCPUs (AMD EPYC)"}], "GGAs": [{"method": "BLYP", "program": "our DFT code", "values": {"formation energy": -0.886}, "vCPU_hours": 0.063, "longest_run": "Our DFT code, BLYP relaxation (5 atoms, 108 k-points, 7 steps): 16 s on 4 vCPUs (AMD EPYC)"}, {"method": "PBE", "program": "VASP 6.6.1", "values": {"formation energy": -0.952}}, {"method": "PBE", "program": "our DFT code", "values": {"formation energy": -0.931}, "vCPU_hours": 0.047, "longest_run": "Our DFT code, PBE relaxation (5 atoms, 108 k-points, 7 steps): 13 s on 4 vCPUs (Intel Xeon)"}, {"method": "PBEsol", "program": "our DFT code", "values": {"formation energy": -1.013}, "vCPU_hours": 0.048, "longest_run": "Our DFT code, PBEsol single point with band energies (5 atoms, 108 k-points, bands at 102 k-points): 14 s on 4 vCPUs (AMD EPYC)"}, {"method": "PBEsol", "program": "VASP 6.6.1", "values": {"formation energy": -1.033}}, {"method": "revPBE", "program": "our DFT code", "values": {"formation energy": -0.809}, "vCPU_hours": 0.064, "longest_run": "Our DFT code, revPBE relaxation (5 atoms, 108 k-points, 8 steps): 16 s on 4 vCPUs (Intel Xeon)"}, {"method": "RPBE", "program": "our DFT code", "values": {"formation energy": -0.811}, "vCPU_hours": 0.059, "longest_run": "Our DFT code, RPBE relaxation (5 atoms, 108 k-points, 9 steps): 12 s on 4 vCPUs (Intel Xeon)"}], "GGAs with dispersion forces": [{"method": "BEEF-vdW", "program": "VASP 6.6.1", "values": {"formation energy": -0.992}}, {"method": "optB86b-vdW", "program": "VASP 6.6.1", "values": {"formation energy": -1.1}}, {"method": "optB88-vdW", "program": "VASP 6.6.1", "values": {"formation energy": -1.13}}, {"method": "PBE+D3", "program": "our DFT code", "values": {"formation energy": -1.014}, "vCPU_hours": 0.043, "longest_run": "Our DFT code, PBE+D3 single point with band energies (5 atoms, 108 k-points, bands at 69 k-points): 11 s on 4 vCPUs (AMD EPYC)"}, {"method": "rev-vdW-DF2", "program": "VASP 6.6.1", "values": {"formation energy": -1.077}}, {"method": "revPBE+D3", "program": "our DFT code", "values": {"formation energy": -0.95}, "vCPU_hours": 0.059, "longest_run": "Our DFT code, revPBE+D3 relaxation (5 atoms, 108 k-points, 6 steps): 15 s on 4 vCPUs (AMD EPYC)"}, {"method": "rVV10", "program": "VASP 6.6.1", "values": {"formation energy": -1.107}}, {"method": "vdW-DF-cx", "program": "VASP 6.6.1", "values": {"formation energy": -1.06}}, {"method": "vdW-DF2", "program": "VASP 6.6.1", "values": {"formation energy": -1.095}}, {"method": "vdW-DF3-opt2", "program": "VASP 6.6.1", "values": {"formation energy": -1.11}}], "meta-GGAs": [{"method": "LAK", "program": "VASP 6.6.1", "values": {"formation energy": -1.109}}, {"method": "MS2", "program": "VASP 6.6.1", "values": {"formation energy": -1.029}}, {"method": "revTPSS", "program": "VASP 6.6.1", "notes": ["In our tests this functional took one or more elements, which it isn't run on, to energies that seem too low by over 0.1 eV per atom. A compound could do the same."], "values": {"formation energy": -0.952}}, {"method": "r²SCAN", "program": "our DFT code", "values": {"formation energy": -1.021, "cohesive energy": 3.11}, "vCPU_hours": 0.05, "longest_run": "Our DFT code, r²SCAN single point (5 atoms, 500 k-points): 10 s on 4 vCPUs (AMD EPYC)"}, {"method": "r²SCAN", "program": "VASP 6.6.1", "values": {"formation energy": -1.054, "cohesive energy": 3.12}}, {"method": "r²SCAN+D3", "program": "our DFT code", "values": {"formation energy": -1.063}, "vCPU_hours": 0.051, "longest_run": "Our DFT code, r²SCAN+D3 single point with band energies (5 atoms, 108 k-points, bands at 69 k-points): 15 s on 4 vCPUs (Intel Xeon)"}, {"method": "r²SCAN+D4", "program": "our DFT code", "values": {"formation energy": -1.055}, "vCPU_hours": 0.051, "longest_run": "Our DFT code, r²SCAN+D4 single point (5 atoms, 500 k-points): 14 s on 4 vCPUs (AMD EPYC)"}, {"method": "r²SCAN+rVV10", "program": "our DFT code", "values": {"formation energy": -1.091, "cohesive energy": 3.25}, "vCPU_hours": 0.066, "longest_run": "Our DFT code, r²SCAN+rVV10 relaxation (5 atoms, 108 k-points, 7 steps): 17 s on 4 vCPUs (Intel Xeon)"}, {"method": "SCAN", "program": "VASP 6.6.1", "values": {"formation energy": -1.084}}, {"method": "r²SCAN+rVV10, corrected for spin–orbit coupling", "program": "our DFT code", "structure_from": "r²SCAN+rVV10", "spin_orbit_shift_from": {"formation energy": "r²SCAN+rVV10+SOC in our DFT code"}, "values": {"formation energy": -1.078}, "vCPU_hours": 0.041, "longest_run": "Our DFT code, r²SCAN+rVV10+SOC single point with band energies (5 atoms, 54 k-points, bands at 8 k-points): 9 s on 4 vCPUs (Intel Xeon)"}, {"method": "r²SCAN, corrected for spin–orbit coupling", "program": "our DFT code", "structure_from": "r²SCAN", "spin_orbit_shift_from": {"formation energy": "r²SCAN+SOC in our DFT code"}, "values": {"formation energy": -1.009}, "vCPU_hours": 0.042, "longest_run": "Our DFT code, r²SCAN+SOC single point with band energies (5 atoms, 54 k-points, bands at 7 k-points): 10 s on 4 vCPUs (AMD EPYC)"}], "hybrid functionals": [{"method": "B3LYP", "program": "our DFT code", "values": {"formation energy": -0.88}, "vCPU_hours": 0.2, "longest_run": "Our DFT code, B3LYP relaxation (5 atoms, 32 k-points, 6 steps): 24 s on 16 vCPUs (AMD EPYC)"}, {"method": "HSE06", "program": "our DFT code", "values": {"formation energy": -0.867}, "vCPU_hours": 0.27, "longest_run": "Our DFT code, HSE06 relaxation (5 atoms, 32 k-points, 6 steps): 21 s on 16 vCPUs (AMD EPYC)"}, {"method": "HSE06", "program": "VASP 6.6.1", "values": {"formation energy": -0.897}}, {"method": "HSE06+D3", "program": "our DFT code", "values": {"formation energy": -0.977}, "vCPU_hours": 0.15, "longest_run": "Our DFT code, r²SCAN+rVV10 relaxation (5 atoms, 108 k-points, 7 steps): 17 s on 4 vCPUs (Intel Xeon)"}, {"method": "HSEsol", "program": "our DFT code", "values": {"formation energy": -0.94}, "vCPU_hours": 0.18, "longest_run": "Our DFT code, HSEsol relaxation (5 atoms, 32 k-points, 5 steps): 21 s on 16 vCPUs (AMD EPYC)"}, {"method": "PBE0", "program": "our DFT code", "values": {"formation energy": -0.878}, "vCPU_hours": 0.18, "longest_run": "Our DFT code, PBE0 single point (5 atoms, 54 k-points): 14 s on 16 vCPUs (AMD EPYC)"}, {"method": "r²SCAN0", "program": "our DFT code", "values": {"formation energy": -0.935}, "vCPU_hours": 0.23, "longest_run": "Our DFT code, r²SCAN0 relaxation (5 atoms, 32 k-points, 5 steps): 26 s on 16 vCPUs (AMD EPYC)"}, {"method": "r²SCANh", "program": "our DFT code", "values": {"formation energy": -0.986}, "vCPU_hours": 0.14, "longest_run": "Our DFT code, r²SCAN single point (5 atoms, 500 k-points): 16 s on 4 vCPUs (Intel Xeon)"}, {"method": "HSE06, corrected for spin–orbit coupling", "program": "our DFT code", "structure_from": "HSE06", "spin_orbit_shift_from": {"formation energy": "r²SCAN+SOC in our DFT code"}, "values": {"formation energy": -0.855}, "vCPU_hours": 0.2, "longest_run": "Our DFT code, HSE06+SOC single point with band energies (5 atoms, 32 k-points, bands at 1 k-point): 33 s on 16 vCPUs (AMD EPYC)"}]}, "without_a_value": [{"methods": ["AM05 in VASP"], "why": "It ran, and gave no value of this that we count. Its report says: Elemental O couldn't be calculated in AM05, so there is no formation energy."}, {"methods": ["r²SCAN in ABINIT"]}, {"methods": ["r²SCAN-L in VASP"], "why": "Our set-up doesn't run it."}, {"methods": ["OFR2 in VASP"], "why": "Our set-up doesn't run it."}]}